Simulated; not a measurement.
{"formula": "Bi2S3", "space_group": "Pnma", "property": "refractive index and optical absorption", "method": {"name": "r²SCAN with spin–orbit coupling, by independent particles, with the shift that would give HSE06's gap without the coupling, and without excitons, local fields or phonons", "program": "our DFT code", "known_error": "In our tests it missed 15 measured gaps of compounds of Tl, Pb or Bi by 0.4 eV on average, mostly too low, and eight refractive indices were 4% too high."}, "notes": ["Each transition is smeared by 0.1 eV, which limits how well an onset is placed.", "Local fields would lower the index and the absorption most for light polarised perpendicular to its layers. In our tests on four layered semiconductors, that index less the one within the layers was 0.2 to 0.6 too high, so a large birefringence may be half the real one, and a small one many times too small or of the wrong sign.", "The remaining notes are on the crystal's structure and ground state.", "Without spin–orbit coupling, the gap in r²SCAN+rVV10 of a compound of Pb, Bi or Po can be far wider than the real one, as it is in PbTe and Bi₂Te₃.", "With spin–orbit coupling a gap in r²SCAN+rVV10 is usually too narrow, so it needn't be nearer the real one than the gap without."], "caution": "Some of these results are doubtful; see the notes after them.", "values": {"refractive_index_at_long_wavelengths": 3.62, "electronic_permittivity": 13.1, "refractive_index_at_589_nm": 4.67, "refractive_index_at_589_nm_by_polarisation": {"along a": 4.11, "along b": 5.08, "along c": 4.78}, "birefringence_at_long_wavelengths": 0.369, "birefringence_at_589_nm": 0.973, "abbe_number": null, "onset_of_direct_absorption_at_1_per_μm_eV": 1.55, "onset_above_band_gap_eV": 0.06, "onset_of_direct_absorption_at_10_per_μm_eV": 1.95, "direct_absorption_at_589_nm_per_μm": 16, "efficiency_of_an_ideal_solar_cell_0.5_μm_thick_by_direct_absorption_percent": 29.7}, "measured": ["The measured band gap is about 1.3 eV, at an unstated temperature, taken here to be of the form with space group Pnma (quoted by Fortulan et al., ACS Applied Energy Materials, 2022).", "The measured optical gap is 1.26 eV, at room temperature, by diffuse reflectance, on a powder, taken here to be of the form with space group Pnma (Chen et al., Frontiers of Physics, 2019).", "A measured gap includes the effects of vibrations and of spin–orbit coupling, which usually narrow it, and an optical one is lower again by the exciton's binding. Where the gap is indirect, a value that isn't said to be direct or indirect may be the lowest direct gap.", "A measured optical gap includes the effect of vibrations, which usually narrow it, by as much as 1 eV in the widest gaps. The exciton's binding lowers it too, and only some calculations include that. It can lie above a calculated one where the gap is indirect or forbidden, or where it is read from a Tauc plot, which depends on the kind of transition that is assumed.", "Measured: electronic permittivity 10.9 (orthorhombic)."], "structure": {"cell": {"a": 11.361, "b": 3.987, "c": 11.076}, "sites": [["Bi", "4c", 0.0132, 0.25, 0.1742], ["Bi", "4c", 0.3393, 0.25, 0.9672], ["S", "4c", 0.0491, 0.25, 0.6286], ["S", "4c", 0.2141, 0.25, 0.3067], ["S", "4c", 0.3784, 0.25, 0.5573]], "relaxed_in": "r²SCAN+rVV10", "starting_structure": "a measured one from the Crystallography Open Database"}, "ground_state": {"method": "r²SCAN+rVV10", "program": "our DFT code", "energy_above_hull_meV_per_atom": 0, "magnetic_order": "none"}, "notes_on_the_results": {"notes": ["Every transition is moved up by 0.33 eV, which without the coupling would make the least direct gap 2.01 eV, as in HSE06. The coupling narrows r²SCAN's least direct gap by 0.50 eV, to 1.18 eV, which the shift makes 1.51 eV. It narrows r²SCAN's band gap by 0.49 eV, and the same change turns the 1.98 eV in HSE06 into 1.49 eV.", "Some polarisation reaches 1 per μm at 1.52 eV, and at 1.70 eV all of them do, a spread of 0.17 eV. By axis, it is first reached at 1.55 eV along a, 1.70 eV along b and 1.52 eV along c.", "Up to 9 eV, the mean ε₂, smoothed, has a peak of 20 at 3.1 eV.", "Light of 589 nm lies above the direct gap, so the index there is the real part of a complex one, which we haven't tested and which can change fast with the wavelength. The mean index rises by 0.1889 from 656 to 486 nm, for an Abbe number of 19.4, which doesn't count, since the crystal absorbs at or near those wavelengths.", "Sunlight (AM1.5G) offers 29.2 mA/cm² above the band gap of 1.49 eV, of which a film 500 nm thick on a mirror, with no reflection at its front, absorbs 27.1. With only the radiative loss of a perfect absorber with that gap, a film's efficiency would be 29.7%.", "Without the coupling, by the same functional and shift, absorption would reach 1 per μm at 2.13 eV, which is 0.15 eV above its band gap of 1.98 eV; the spread between polarisations would be 0.25 eV; at 589 nm the absorption would be 0.57 per μm and the index 4.16; a film's efficiency would be 19.0%.", "The remaining notes are on the crystal's structure and ground state.", "Only estimates put some other structures of this formula higher, so one may still be lower. They rest partly on a stored DFT result in ABINIT's r²SCAN, shifted by a fit to the scale of our DFT code's r²SCAN+rVV10, and partly on a structure that a learned potential relaxed, and DFT didn't."]}, "run_times": {"this_property": ["Our DFT code, r²SCAN single point, 2 runs (20 atoms): 10 s (20 k-points) and 29 s (90 k-points) on 4 vCPUs (Intel Xeon).", "Our DFT code, r²SCAN single point with band energies, 3 runs (20 atoms, 20 k-points): from 11 s (bands at 22 k-points) to 16 s (bands at 44 k-points) on 16 vCPUs (Intel Xeon), summing to 42 s.", "Our DFT code, r²SCAN single point with band energies, 2 runs (20 atoms, 20 k-points, bands at 10 k-points): 28 to 31 s each on 4 vCPUs (Intel Xeon).", "Our DFT code, HSE06 single point with band energies (20 atoms, 24 k-points, bands at 5 k-points): 3.1 min on 32 vCPUs (AMD EPYC).", "Our DFT code, r²SCAN+SOC single point with band energies (20 atoms, 20 k-points, with a search for the band edges): 25 min on 16 vCPUs (AMD EPYC).", "Our DFT code, r²SCAN+SOC single point with independent-particle optics (20 atoms, 32 k-points, 256-point k-mesh for the optics, 184 empty bands): 24 min on 16 vCPUs (AMD EPYC).", "Our DFT code, r²SCAN single point with independent-particle optics (20 atoms, 32 k-points, 256-point k-mesh for the optics, 92 empty bands): 69 s on 16 vCPUs (AMD EPYC).", "Our DFT code, r²SCAN single point with independent-particle optics (20 atoms, 32 k-points, 92 empty bands): 7.5 min on 4 vCPUs (AMD EPYC).", "Together these used 16 vCPU-hours."]}}